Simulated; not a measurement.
{"fragment": "Ti(CH3C(CH2)CH3)(CH3)Cl2", "formula": "TiC5H11Cl2", "face": "Al₃Ti(110)", "about": "Part of a network of reactions for the thermal atomic layer deposition of Al3Ti on itself. The slab was cut from the crystal at rev-vdW-DF2's lattice (a = 3.833, c = 8.610 Å), and is 8.1 Å thick, with its lowest 57% of atoms held and Al outermost. In rev-vdW-DF2 it had the lowest surface energy of 23 endings of 9 low-index faces that aren't polar, each in its smallest cell, at chemical potentials midway between those of the film's equilibria with its two neighbouring solids. In rev-vdW-DF2's tests of this slab with Cl, CO and an adatom, a finer k-mesh than the energies' moved an energy of adsorption by up to 0.03 eV (1.9%), a wider cell (where the site was the same) by 0.007 eV (0.5%), and more held layers by 0.07 eV (4.5%), where the percentages are of those energies' mean size.", "method": "Plane-wave PAW DFT. rev-vdW-DF2 made the structures and vibrations, from starts that learned potentials proposed, and r²SCAN+rVV10, optB88-vdW and RPBE are single points on those structures. optB88-vdW is close kin to rev-vdW-DF2, so their agreement shows little, and RPBE has no dispersion, so it binds large fragments too weakly. A star marks what is adsorbed. Each fragment is alone in its cell on a clean face, where a film that grows is crowded and rough. Energies are electronic, with no zero-point energy unless they say so. The slab is Al66Ti18, with its lowest 48 atoms held, in a cell of 1.40 nm² by 27.5 Å, with a dipole correction. Its k-mesh is 2×2 shifted for structures and 3×3 shifted for energies, which are extrapolated from a Gaussian smearing of 0.2 eV. Each energy had a search for lower electronic states. rev-vdW-DF2's also tested for a magnet, and the other methods have spin only where it found one. Free molecules and solids were relaxed in rev-vdW-DF2 too, in cells and meshes of their own, and each method has one cutoff for them and the slab. Atoms count as bonded within 1.22 times the sum of their covalent radii plus 0.1 Å, and hollows of different stacking aren't told apart. Wavenumbers are with the slab held still, so by the reduced mass the stretch of a bond to one of its atoms is too low, by up to about half where that atom is much the lighter.", "search": "The learned potential PET-MAD relaxed 112 starts, which were made by docking it at random sites. It then tried 96 changes to the lowest. Another learned potential relaxed 144 more starts. DFT relaxed 4 of the proposed structures.", "known_errors": ["Against 9 binding energies of H, O and small molecules on Ru, Rh and Ir, derived from measurements, the mean absolute error was 0.33 eV (29% of the mean size) in rev-vdW-DF2, 0.49 (43%) in r²SCAN+rVV10, 0.33 (29%) in optB88-vdW and 0.29 (25%) in RPBE. In rev-vdW-DF2, all of them were too strong. RPBE's error is mostly that of NH₃ and two alkanes, which it binds too weakly or not at all. In rev-vdW-DF2, 7 differences between them of over 0.2 eV (0.61 on average) were 25% off, and 100% had the right sign. So rev-vdW-DF2 missed our pass mark (0.2 eV and 25%, with differences under 50% off and 85% right in sign). Trends between faces are barely tested. No measured case had a halogen, a precursor or a large ligand, or was on Mo or a compound.", "In all 26 whole reactions that were checked against tabulated enthalpies (of metal halides, carbonyls and RuO₄), all four methods put the way from the gaseous precursor to the film too far uphill, by a mean 1.6 to 1.9 eV a molecule (47% to 57% of the mean size). Their spread doesn't show this error, and how it's shared among the steps is unknown.", "A random 75 early fragments were searched again, about three times as hard and from another seed. In rev-vdW-DF2 that found a state over 0.1 eV lower (3% of a mean formation energy) in 6 of them, by at most 0.8 eV. The larger ones among them had had about 50 to 65 starts on PET-MAD, where later ones have 112."], "first_starts_that_became_something_else_on_PET-MAD": {"Ti(CH3C(CH2)CH3)(CH3)Cl* + Cl*": 4, "Ti(CH3)Cl2* + CH3C(CH2)CH3*": 3}, "formation_energy_eV": {"reaction": "Ti(solid) + 5 CH4(g) + 2 HCl(g) → Ti(CH3C(CH2)CH3)(CH3)Cl2* + 5.5 H2(g)", "rev-vdW-DF2": -0.75, "r²SCAN+rVV10": -0.65, "optB88-vdW": -1.0, "RPBE": 1.73, "range": "2.73 eV, 264% of their mean size (0.35 eV without RPBE)", "signs": "differ, but only by RPBE's"}, "in_rev-vdW-DF2": {"bonded": "Ti to 4 Al and 1 Ti; C to 1 Al (×3); Cl to 1 Al (×2)", "bonds_to_the_slab_Å": {"Ti1–Ti(s)": [2.71], "Ti1–Al(s)": [2.71, 2.77, 2.99, 3.05], "C2–Al(s)": [2.12], "C5–Al(s)": [2.09], "C14–Al(s)": [2.13], "Cl18–Al(s)": [2.37], "Cl19–Al(s)": [2.35]}, "own_bonds_Å": {"Ti1–C2": 2.43, "C2–C5": 1.55, "C5–C6": 1.53, "C5–C10": 1.53, "Ti1–C14": 2.35, "Ti1–Cl18": 2.48, "Ti1–Cl19": 2.46}, "bader_charge_e": -2.35, "bader_charges_e": {"Ti1": 1.17, "C2": -0.68, "C5": -0.51, "C6": 0.02, "C10": 0.01, "C14": -0.71, "Cl18": -0.77, "Cl19": -0.77}, "work_function_eV": {"clean": 4.3, "with_it": 4.27}, "d_band_centre_of_the_bonded_atoms_when_clean_eV": 1.23, "largest_move_of_a_slab_atom_Å": 0.17, "poses_and_their_eV_above_it_on_the_structures_mesh": [["Ti to 4 Al and 1 Ti; C to 1 Al (×3); Cl to 1 Al (×2)", 0.0], ["Ti to 4 Al and 1 Ti; C to 1 Al (×3); Cl to 1 Al (×2)", 0.1], ["Ti to 4 Al and 1 Ti; C to 1 Al (×2); Cl to 1 Al (×2)", 0.32], ["Ti to 5 Al; C to 1 Al (×3); Cl to 1 Al (×2)", 0.55]], "structure_Å": "Ti1 0.00 0.00 1.43; C2 1.63 -1.68 2.09; H3 1.15 -2.61 2.44; H4 1.35 -0.92 2.87; C5 3.17 -1.85 2.10; C6 3.88 -0.69 2.80; H7 4.96 -0.87 2.87; H8 3.74 0.27 2.28; H9 3.49 -0.57 3.83; C10 3.53 -3.17 2.80; H11 4.61 -3.35 2.80; H12 3.04 -4.03 2.33; H13 3.20 -3.13 3.86; C14 -1.45 -1.67 2.23; H15 -0.84 -1.20 3.04; H16 -2.49 -1.39 2.48; H17 -1.33 -2.75 2.40; Cl18 -1.77 1.50 2.32; Cl19 1.46 1.77 2.33; Ti(s) -0.12 0.19 -1.27; Al(s) 1.26 2.34 0.06; Al(s) -1.52 -1.91 0.12; Al(s) -1.52 2.29 0.09; Al(s) 1.25 -1.96 0.02; Al(s) 3.96 -1.95 0.17"}, "run_times": ["a search for a fragment's poses with the learned potential PET-MAD (103 atoms): 755 s on 16 vCPUs (AMD EPYC).", "relaxations with a learned potential, and not DFT (103 atoms): 43 s on one shared H100.", "rev-vdW-DF2 relaxation of a slab, 5 runs (84 to 103 atoms): 22 to 480 s each on 16 vCPUs (AMD EPYC, Intel Xeon).", "rev-vdW-DF2 single point on a slab, with a search for lower electronic states, 3 runs (84 to 103 atoms): 15 to 365 s each on 16 vCPUs (AMD EPYC, Intel Xeon).", "r²SCAN+rVV10 single point on a slab, with a search for lower electronic states, 2 runs (84 to 103 atoms): 85 to 703 s each on 16 vCPUs (AMD EPYC, Intel Xeon).", "optB88-vdW single point on a slab, with a search for lower electronic states, 2 runs (84 to 103 atoms): 29 to 92 s each on 16 vCPUs (AMD EPYC, Intel Xeon).", "RPBE single point on a slab, with a search for lower electronic states, 2 runs (84 to 103 atoms): 21 to 35 s each on 16 vCPUs (AMD EPYC).", "rev-vdW-DF2 force constants of an adsorbate by finite differences in the DFT code, 4 runs (103 atoms): 414 to 907 s each on 16 vCPUs (AMD EPYC, Intel Xeon)."]}